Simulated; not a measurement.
{"formula": "V4GeSiN2", "space_group": "P-6m2", "property": "relaxed structure and formation energy", "method": {"name": "r²SCAN", "program": "dft", "known_error": "On magnetic metals in our tests, it missed measured formation enthalpies by 0.08 eV per atom and volumes by 2% on average. Its competing phases and elements may have used any of our builds. Put on one zero, their energies agreed within 0.13 meV per atom in nine of ten, but about one magnetic run in fifty ended in another state."}, "notes": ["A learned potential took the relaxation's first steps, and DFT finished it. No distortion of lower symmetry was looked for, except any that an order of spins or orbitals brings, so the crystal may be unstable against one.", "The hull is built from a list of measured and predicted phases of these elements, in the same method. Most of those were relaxed by a learned potential and then loosely by DFT, which in a few left the potential's cell as it was.", "In our tests the cohesive energies of 22 transition metals missed by 0.4 eV per atom on average, and a compound carries its elements' errors in proportion.", "The states at the Fermi level are averaged over about 0.1 eV.", "A label such as V1 counts that element's sites, in the structure's order.", "Our list of phases has no other structure of this formula, so none was compared.", "r²SCAN can give a metal moments that are too large, or that the real one lacks, and can choose the wrong order."], "values": {"formation_energy_eV_per_atom": -0.821, "energy_above_hull_meV_per_atom": 111, "cohesive_energy_eV_per_atom": 5.42, "band_gap_eV": 0.0, "states_at_fermi_level_per_eV_per_atom": 0.48, "unenhanced_sommerfeld_coefficient_mJ_per_K2_per_mol_of_atoms": 1.13, "density_g_per_cm3": 5.96, "volume_Å3_per_atom": 11.57, "magnetic_order": "ferrimagnetic", "kind_of_order_is_decided_in_this_method": true, "net_moment_μB_per_formula_unit": 0.25, "dimensions_of_bonding": 3, "is_polar": false, "nearest_neighbours_Å": {"V–N": 2.01, "V–Si": 2.59, "V–Ge": 2.65}, "neighbours": {"V1": "3 N at 2.02 Å, 3 Si at 2.59 Å and 9 V (3 at 2.73 and 6 at 2.96 Å)", "V2": "3 N at 2.01 Å, 3 Ge at 2.65 Å and 9 V (3 at 2.73 and 6 at 2.96 Å)", "Ge": "6 V at 2.65 Å and 6 Ge at 2.96 Å [anticuboctahedron]", "Si": "6 V at 2.59 Å and 6 Si at 2.96 Å [anticuboctahedron]", "N": "6 V (3 at 2.01 and 3 at 2.02 Å) [NV₆ octahedron, angles 85 to 95°]"}, "lowest_mixture_of_other_formulas": [{"formula": "VN", "space_group": "P-6m2", "share_of_atoms": 0.444, "formation_energy_eV_per_atom": -1.355, "structure_is_from": "the Materials Project"}, {"formula": "V10Si6N", "space_group": "P-31m", "share_of_atoms": 0.354, "formation_energy_eV_per_atom": -0.751, "structure_is_by_analogy": true}, {"formula": "V10Ge6N", "space_group": "P-31m", "share_of_atoms": 0.118, "formation_energy_eV_per_atom": -0.543, "structure_is_by_analogy": true}, {"formula": "Ge", "share_of_atoms": 0.083}], "energy_above_that_mixture_meV_per_atom": 111}, "structure": {"cell": {"a": 2.963, "c": 12.178}, "sites": [["V", "2g", 0, 0, 0.3406], ["V", "2h", "1/3", "2/3", 0.1663], ["Ge", "1a", 0, 0, 0], ["Si", "1d", "1/3", "2/3", 0.5], ["N", "2i", "2/3", "1/3", 0.2523]], "relaxed_in": "r²SCAN", "before_relaxation": {"source": "a calculated one from the Open Quantum Materials Database", "space_group": "P-6m2", "cell": {"a": 2.945, "c": 12.113}, "sites": [["V", "2g", 0, 0, 0.3418], ["V", "2h", "1/3", "2/3", 0.1656], ["Ge", "1a", 0, 0, 0], ["Si", "1d", "1/3", "2/3", 0.5], ["N", "2i", "2/3", "1/3", 0.2523]]}}, "notes_on_the_results": {"notes": ["Through its 3 N, each V shares edges with 3 V, and corners with 9 V (V–N–V 94 to 179°). That count leaves out Ge and Si.", "The formation energy is relative to bcc V, diamond Ge, diamond Si and N₂ molecules."]}, "run_times": {"relaxation_and_ground_state": ["The learned potential PET-OMat, first guess at the structure, which DFT may not use (8 atoms): 10 s on 4 vCPUs (AMD EPYC).", "r²SCAN single point (8 atoms, 128 k-points, spin-polarised): 76 s on 4 vCPUs (AMD EPYC).", "r²SCAN relaxation, 5 runs (spin-polarised): from 14 s (8 atoms, 676 k-points, 7 steps) to 65 s (16 atoms, 648 k-points, 4 steps) on 16 vCPUs (AMD EPYC), summing to 3.4 min.", "r²SCAN single point, 13 runs: from 9 s (8 atoms, 676 k-points, light settings) to 58 s (8 atoms, 1,296 k-points, spin-polarised) on 4 vCPUs, summing to 6.4 min.", "r²SCAN single point, 9 runs (16 atoms, spin-polarised): from 14 s (392 k-points, light settings) to 38 s (648 k-points) on 16 vCPUs, summing to 3.2 min.", "r²SCAN single point with band energies (8 atoms, 1,296 k-points, bands at 216 k-points, spin-polarised): 22 s on 16 vCPUs (AMD EPYC).", "Together these used 2.4 vCPU-hours."]}}